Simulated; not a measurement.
{"formula": "Ca3RuGa3", "space_group": "C2/m", "property": "Mössbauer parameters", "of": {"nucleus": "99Ru"}, "method": {"name": "r²SCAN", "program": "dft", "known_error": "In our tests its isomer shifts missed 11 measured ones by 0.06 mm/s on average, of a range of 1.9."}, "notes": ["The parameters are for atoms at rest. Velocities are for the γ ray of 89.4 keV. The coupling is eQVzz, for the excited level's tabulated quadrupole moment Q of +231 mb (Stone, IAEA, INDC(NDS)-0833, 2021).", "The isomer shift is against Ru metal, from the density at the nucleus by a straight line that is fitted to the measured shifts of 11 sites. Four of those are complex ions, which we calculated in salts of our own choice. We haven't compared this nucleus's calculated couplings with measured ones."], "values": {"sites": {"Ru": {"isomer_shift_mm_per_s": -0.35, "quadrupole_coupling_mm_per_s": -0.2, "Vzz_1e21_V_per_m2": -2.59, "asymmetry": 0.14, "Vzz_axis": "at 32° to its shortest bond (to Ga)"}}}, "structure": {"cell": {"a": 10.778, "b": 4.439, "c": 14.764, "beta": 111.27}, "sites": [["Ca", "4i", 0.026, 0, 0.3873], ["Ca", "4i", 0.1025, 0, 0.9241], ["Ca", "4i", 0.2565, 0, 0.2319], ["Ru", "4i", 0.2628, 0, 0.5904], ["Ga", "4i", 0.3455, 0, 0.4524], ["Ga", "4i", 0.3964, 0, 0.9221], ["Ga", "4i", 0.4289, 0, 0.7559]], "relaxed_in": "r²SCAN", "starting_structure": "a calculated one from the Alexandria database"}, "ground_state": {"method": "r²SCAN", "program": "dft", "energy_above_hull_meV_per_atom": 21, "magnetic_order": "none"}, "notes_on_the_results": {"notes": ["By Löwdin's projections, Ru's d orbitals hold 7.57 electrons, and dxy + dx²−y² − (dxz + dyz)/2 − dz² is +0.13, with z along the axis of Vzz. These counts move charge from anions to cations, so they compare only between sites with like neighbours, and to about 0.03 electron. A positive imbalance makes Vzz more positive, but uneven p orbitals, which aren't counted, often outweigh it."]}, "run_times": {"this_property": ["r²SCAN single point with electric field gradients, 2 runs (14 atoms): 17 s (288 k-points) and 39 s (720 k-points) on 16 vCPUs (AMD EPYC).", "r²SCAN single point (14 atoms, 288 k-points): 24 s on 16 vCPUs (AMD EPYC).", "Together these used 21 vCPU-minutes."]}}